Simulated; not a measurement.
{"formula": "La2Pt4CuSi3", "space_group": "P-4m2", "property": "surface energy and work function", "of": {"face": "(0 0 1)", "terminations": ["Si, with 2 Pt at 1.25 Å beneath it as cut", "La, with Pt at 1.09 Å beneath it as cut"]}, "method": {"name": "r²SCAN on a slab", "program": "dft", "known_error": "In our r²SCAN tests, work functions were 0.2 eV too low on average and up to 0.7 (37 faces of 16 crystals), and five elements' mean surface energies within 21% of measurement; compounds' are untested."}, "notes": ["The surface stress is rough: in our test on one face of a metal, it went from 0.8 to 1.9 N/m with the mesh and the thickness.", "The cut breaks 21.6 La–Pt (3.35 Å), 21.6 La–Si (3.31 Å) and 5.4 Pt–Si (2.40 Å) bonds per nm², for the two new faces together.", "The slab's two sides differ, so its energy and stress are their means, and any pair of numbers is in the order of the terminations.", "The slab is bare and stoichiometric. A learned potential (PET-OMat) chose its cut and starting positions, from which r²SCAN relaxed it, with its middle held. A reconstruction may have been missed, and no other thickness was tried.", "The values leave out spin–orbit coupling."], "values": {"mean_surface_energy_J_per_m2": 1.5, "work_function_eV": [4.73, 2.0], "mean_tensile_surface_stress_averaged_over_directions_N_per_m": 0.6, "outer_atoms_move_out_from_slab_middle_A": [{"Si": -0.23}, {"La": -0.15}]}, "structure": {"cell": {"a": 4.305, "c": 9.875}, "sites": [["La", "2g", 0, 0.5, 0.2599], ["Pt", "1a", 0, 0, 0], ["Pt", "1b", 0.5, 0.5, 0], ["Pt", "2g", 0, 0.5, 0.6298], ["Cu", "1c", 0.5, 0.5, 0.5], ["Si", "1d", 0, 0, 0.5], ["Si", "2g", 0, 0.5, 0.8729]], "relaxed_in": "r²SCAN", "starting_structure": "a calculated one from the Alexandria database", "slab": {"atoms": 20, "thickness_A": 19.8, "surface_cell": {"a": 4.3, "b": 4.3, "gamma": 90.0}}}, "ground_state": {"method": "r²SCAN", "program": "dft", "energy_above_hull_meV_per_atom": 5, "magnetic_order": "none"}, "run_times": {"this_property": ["The learned potential PET-OMat, first guess at the structure, which DFT may not use (10 atoms): 10 s on 4 vCPUs (AMD EPYC).", "The learned potential PET-OMat, screening and relaxations of candidate slabs, 3 runs (at most 112 atoms): from 27 s (1 face) to 3.4 min (13 faces) on 16 vCPUs, summing to 4.5 min.", "r²SCAN relaxation in a fixed cell, 3 runs (cell with vacuum): from 41 s (20 atoms, 81 k-points, 4 steps) to 1.7 min (40 atoms, 24 k-points, 6 steps) on 16 vCPUs (Intel Xeon), summing to 3.5 min.", "r²SCAN single point, 6 runs: from 20 s (10 atoms, 1,183 k-points) to 1.8 min (40 atoms, 45 k-points, cell with vacuum) on 16 vCPUs (Intel Xeon), summing to 6.1 min.", "Together these used 3.8 vCPU-hours.", "These runs were for 3 cuts of its faces together."]}}